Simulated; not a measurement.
{"material": "amorphous SiO₂/largely crystalline HfO₂ with an oxide layer of 50% Ba and 50% Li", "family": "dipole layers between amorphous silica and largely crystalline hafnia", "design": {"dopant": "Li", "codopant": "Ba", "share": 50}, "added_cations_1e14_per_cm2": {"Ba": 3.63, "Li": 3.63}, "method": "Learned potentials made this structure. NEP89 quenched the two films, and PET-MAD relaxed them, and then, with every mass set to 25 u, melted the middle of the stack at 5000 K, held it at 3200 K for 4.5 ps, cooled it to 1400 K in 9 ps and then to 100 K, and relaxed it. r²SCAN at 500 eV (PAW, Γ point, dipole correction) then relaxed it for up to 12 steps, towards 0.12 eV/Å. Atoms tagged 0 stayed where the potentials put them, and those tagged 2 moved as one body. The undoped stacks' and crystalline oxides' values were calculated beforehand in the DFT code, with the same PAW files. A threshold shift is the vacuum step of a blank, which is the same stack with a layer of HfO₂, less this stack's.", "check_against_measurements": "This method missed its check: for six elements, differences between mean shifts were 0.32 V off, where 0.25 was allowed and predicting no change gives 0.44. That supports a large change's direction, and not its size. The other quantities are unchecked. No measured shift was compared for Ba. No measured shift was compared for Li.", "limits": "There is no silicon channel, gate metal or fixed charge, and the layer was put at the interface by hand. The potentials have no explicit long-range electrostatics. PET-MAD's energies favour large dipoles more than r²SCAN's do, so it probably exaggerates differences between layers. The slab's free faces can set its gap. The melt's height is fixed by an assumed volume for each oxide, which the added thickness mostly repeats.", "note": "This is one small glass. Its step scatters from glass to glass by 0.6 to 1.2 V, depending on the layer, so only the mean of many is a prediction. A state's shares are as the DFT code divides it among the atoms, and another division would give other shares.", "zero_of_the_shifts": "The blank only adds HfO₂ to HfO₂, which should shift nothing, yet its vacuum step lies 0.26 ± 0.05 V from that of the stack with no layer, for an unknown cause. So the zero of these shifts is unsure by about that much, and those from the blank were mostly more negative than the measured ones.", "threshold_shift_of_all_cells_V": {"mean": -1.158, "standard_error": 0.077, "cells": 126, "mean_from_the_stack_with_no_layer": -0.893}, "r2SCAN": {"vacuum_step_hafnia_less_silica_eV": -1.294, "slab_gap_eV": 3.854, "highest_filled_state_shares": {"Si": 0.01, "O": 0.91, "Hf": 0.04, "Ba": 0.03, "Li": 0.01}, "lowest_empty_state_shares": {"Si": 0.0, "O": 0.42, "Hf": 0.57, "Ba": 0.01, "Li": 0.0}, "threshold_shift_V": -0.102, "largest_force_left_eV_per_angstrom": 0.118, "dopants": {"Ba": {"effective_coordination_number": 5.77, "oxygen_bond_angstrom": 2.755, "share_of_its_oxygens_on_Si": 0.53, "share_of_its_oxygens_on_Hf": 0.47}, "Li": {"effective_coordination_number": 3.18, "oxygen_bond_angstrom": 1.967, "share_of_its_oxygens_on_Si": 0.33, "share_of_its_oxygens_on_Hf": 0.67}}, "Si_O_Si_bridges": 45, "oxygens_on_one_Si": 6, "O_O_bonds": 0}, "structure_from_the_learned_potentials": {"cell_angstrom": [10.5, 10.5, 28.0], "elements": "Si O O Si O O O O O O O O O O Si O O O O Si O Si O Si O O O Si O O Si O Si Si O O O O O Si O O Si Si Si Si Si O O O O O O Si Si O O O Si Si Si Si O O O O O O Si Si O O O O Hf O O Hf Hf O O Hf O O O O O Hf Hf O O Hf Hf O O Hf O O O O O Hf O O O Hf Hf Hf O O Hf O O O Hf O O O O O O O O Hf O Hf Hf Hf Hf O O O O O O O O Hf Hf Hf Hf O O O Ba Ba O Li Li Ba O Li O Ba Li O O O", "tags": "10011111001101001000000010101101100110010001010000011001001111001111100122122122222111111222112121112121222112121222112211221121211122121222111111111111111111", "positions_angstrom": [[5.825, 5.6, 9.733], [6.033, 1.217, 6.193], [3.886, 8.082, 8.509], [3.691, 4.724, 11.764], [0.906, 2.207, 10.613], [7.622, 6.888, 12.679], [9.886, 0.551, 9.697], [6.419, 4.148, 10.158], [4.447, 2.524, 7.92], [1.002, 2.716, 5.156], [3.53, 0.778, 12.472], [10.0, 1.285, 12.519], [8.086, 0.843, 7.879], [1.481, 7.89, 9.695], [3.244, 1.565, 8.449], [6.092, 9.52, 7.725], [2.274, 4.48, 11.073], [9.304, 9.105, 7.928], [6.905, 5.936, 5.922], [1.547, 9.244, 5.76], [5.449, 5.414, 8.172], [9.769, 4.477, 8.389], [0.288, 3.91, 7.289], [2.596, 6.413, 5.883], [5.728, 1.23, 10.949], [10.462, 9.365, 5.481], [0.278, 4.725, 9.646], [6.982, 0.121, 6.895], [4.537, 5.749, 10.746], [6.881, 6.812, 10.084], [2.14, 1.703, 5.771], [0.036, 3.899, 12.298], [7.974, 3.828, 10.373], [4.805, 9.402, 8.696], [7.857, 9.764, 5.827], [8.205, 2.722, 11.502], [1.234, 7.557, 12.394], [8.753, 5.523, 7.699], [1.642, 5.239, 5.285], [4.21, 1.715, 11.388], [5.622, 3.816, 6.02], [9.032, 7.354, 5.864], [8.516, 5.862, 6.135], [8.172, 6.756, 11.189], [4.952, 2.414, 6.369], [0.164, 0.822, 11.076], [9.152, 8.893, 6.293], [4.192, 6.049, 5.864], [2.104, 0.169, 5.219], [2.278, 7.878, 5.178], [9.487, 4.816, 5.274], [3.275, 1.858, 10.031], [9.504, 7.728, 10.876], [5.515, 5.344, 6.536], [2.284, 7.912, 8.26], [5.167, 9.33, 10.268], [2.138, 6.531, 7.438], [2.01, 1.713, 7.407], [8.724, 10.293, 8.942], [0.595, 8.208, 11.069], [0.849, 3.807, 10.862], [9.326, 2.793, 12.711], [3.814, 0.082, 8.287], [1.738, 9.137, 7.364], [8.716, 3.394, 9.009], [8.626, 5.21, 10.933], [4.426, 3.277, 11.962], [0.799, 9.847, 11.353], [6.342, 10.219, 11.066], [0.465, 4.179, 5.699], [3.65, 2.209, 5.422], [6.397, 9.636, 12.534], [7.497, 10.041, 22.777], [2.249, 3.03, 22.795], [7.793, 8.246, 18.585], [2.249, 10.034, 22.783], [4.692, 6.526, 22.844], [2.329, 8.368, 18.765], [6.121, 3.03, 21.303], [9.936, 3.033, 22.841], [7.496, 3.037, 22.771], [0.876, 10.035, 21.311], [9.938, 6.537, 22.835], [1.195, 4.898, 17.25], [8.73, 10.256, 18.24], [9.016, 8.139, 16.897], [0.492, 3.125, 15.332], [5.068, 3.231, 17.294], [7.832, 4.77, 18.555], [2.248, 6.537, 22.793], [4.692, 3.024, 22.839], [0.878, 3.036, 21.32], [2.42, 4.663, 18.775], [1.094, 3.03, 19.131], [10.261, 4.784, 21.025], [4.918, 9.98, 17.706], [2.285, 8.282, 20.831], [1.041, 9.957, 19.125], [6.36, 9.996, 19.222], [5.22, 6.574, 15.189], [7.533, 8.284, 20.826], [10.316, 6.5, 16.914], [10.26, 8.286, 21.019], [1.543, 6.535, 19.23], [2.288, 4.787, 20.838], [8.791, 8.285, 22.408], [3.541, 1.277, 22.416], [7.496, 1.316, 18.725], [3.531, 2.839, 18.549], [7.535, 4.792, 20.822], [2.318, 1.158, 18.621], [4.692, 10.027, 22.841], [1.119, 8.196, 17.142], [9.938, 10.035, 22.834], [8.788, 1.285, 22.405], [7.532, 1.285, 20.819], [10.307, 9.783, 15.103], [6.43, 6.603, 19.025], [10.26, 1.288, 21.021], [5.005, 1.278, 21.02], [3.928, 8.093, 17.578], [8.97, 6.49, 18.755], [5.01, 4.781, 21.028], [3.54, 8.276, 22.417], [6.38, 3.132, 19.179], [5.33, 6.647, 17.105], [8.788, 4.784, 22.408], [10.369, 9.812, 17.019], [6.122, 10.03, 21.309], [3.554, 5.498, 13.146], [8.788, 2.813, 18.346], [10.488, 6.44, 14.965], [2.285, 1.289, 20.831], [5.008, 8.278, 21.026], [0.758, 1.205, 17.232], [7.498, 6.536, 22.787], [7.652, 9.952, 10.119], [0.879, 6.535, 21.316], [6.127, 6.531, 21.314], [3.544, 4.778, 22.421], [0.021, 3.196, 17.179], [6.049, 1.296, 17.285], [4.014, 5.221, 17.73], [4.433, 3.388, 15.488], [6.381, 4.556, 13.919], [7.832, 8.696, 14.454], [8.594, 3.304, 14.003], [0.512, 8.189, 14.236], [0.95, 5.912, 13.311], [2.264, 1.504, 14.666], [3.407, 0.583, 16.921], [9.778, 4.494, 14.86], [6.481, 4.77, 17.046], [4.084, 8.129, 12.46], [3.694, 5.14, 14.997], [9.151, 4.778, 16.849], [3.606, 10.07, 19.209], [6.402, 8.511, 17.072]]}, "structure_after_r2SCAN": {"cell_angstrom": [10.5, 10.5, 28.0], "elements": "Si O O Si O O O O O O O O O O Si O O O O Si O Si O Si O O O Si O O Si O Si Si O O O O O Si O O Si Si Si Si Si O O O O O O Si Si O O O Si Si Si Si O O O O O O Si Si O O O O Hf O O Hf Hf O O Hf O O O O O Hf Hf O O Hf Hf O O Hf O O O O O Hf O O O Hf Hf Hf O O Hf O O O Hf O O O O O O O O Hf O Hf Hf Hf Hf O O O O O O O O Hf Hf Hf Hf O O O Ba Ba O Li Li Ba O Li O Ba Li O O O", "tags": "10011111001101001000000010101101100110010001010000011001001111001111100122122122222111111222112121112121222112121222112211221121211122121222111111111111111111", "positions_angstrom": [[5.869, 5.626, 9.71], [6.033, 1.217, 6.193], [3.886, 8.082, 8.509], [3.731, 4.721, 11.737], [0.961, 2.232, 10.592], [7.604, 7.045, 12.568], [9.968, 0.611, 9.589], [6.459, 4.179, 10.153], [4.447, 2.524, 7.92], [1.002, 2.716, 5.156], [3.795, 0.659, 12.308], [9.954, 1.255, 12.404], [8.086, 0.843, 7.879], [1.454, 7.875, 9.636], [3.244, 1.565, 8.449], [6.092, 9.52, 7.725], [2.306, 4.512, 11.046], [9.304, 9.105, 7.928], [6.905, 5.936, 5.922], [1.547, 9.244, 5.76], [5.449, 5.414, 8.172], [9.769, 4.477, 8.389], [0.288, 3.91, 7.289], [2.596, 6.413, 5.883], [5.845, 1.305, 10.736], [10.462, 9.365, 5.481], [0.297, 4.758, 9.624], [6.982, 0.121, 6.895], [4.611, 5.76, 10.766], [6.941, 6.839, 9.992], [2.14, 1.703, 5.771], [0.037, 3.897, 12.23], [8.006, 3.863, 10.403], [4.805, 9.402, 8.696], [7.857, 9.764, 5.827], [8.166, 2.82, 11.601], [1.454, 7.611, 12.293], [8.753, 5.523, 7.699], [1.642, 5.239, 5.285], [4.336, 1.713, 11.263], [5.622, 3.816, 6.02], [9.032, 7.354, 5.864], [8.516, 5.862, 6.135], [8.221, 6.827, 11.115], [4.952, 2.414, 6.369], [0.203, 0.844, 10.995], [9.152, 8.893, 6.293], [4.192, 6.049, 5.864], [2.104, 0.169, 5.219], [2.278, 7.878, 5.178], [9.487, 4.816, 5.274], [3.289, 1.89, 10.014], [9.585, 7.763, 10.897], [5.515, 5.344, 6.536], [2.284, 7.912, 8.26], [5.26, 9.353, 10.25], [2.138, 6.531, 7.438], [2.01, 1.713, 7.407], [8.783, 10.317, 8.91], [0.698, 8.232, 11.039], [0.88, 3.835, 10.828], [9.396, 2.78, 12.716], [3.814, 0.082, 8.287], [1.738, 9.137, 7.364], [8.752, 3.387, 9.058], [8.644, 5.259, 10.944], [4.45, 3.258, 11.916], [0.82, 9.875, 11.277], [6.431, 10.293, 10.992], [0.465, 4.179, 5.699], [3.65, 2.209, 5.422], [6.591, 9.83, 12.495], [8.207, 10.157, 22.354], [2.959, 3.146, 22.371], [8.462, 8.382, 18.17], [2.959, 10.15, 22.359], [5.403, 6.643, 22.42], [3.018, 8.486, 18.343], [6.832, 3.146, 20.88], [10.647, 3.15, 22.417], [8.207, 3.153, 22.347], [1.586, 10.151, 20.887], [10.648, 6.653, 22.411], [1.95, 4.952, 16.758], [9.407, 10.413, 17.83], [9.744, 8.288, 16.566], [0.895, 3.212, 14.924], [5.754, 3.347, 16.927], [8.48, 4.918, 18.162], [2.959, 6.653, 22.37], [5.403, 3.14, 22.415], [1.589, 3.152, 20.896], [3.092, 4.759, 18.358], [1.783, 3.151, 18.734], [10.972, 4.9, 20.602], [5.604, 10.081, 17.295], [2.995, 8.398, 20.408], [1.736, 10.068, 18.709], [7.051, 10.089, 18.793], [5.526, 6.649, 14.824], [8.244, 8.4, 20.402], [11.035, 6.625, 16.673], [10.97, 8.402, 20.596], [2.14, 6.646, 18.751], [2.998, 4.903, 20.414], [9.502, 8.401, 21.984], [4.251, 1.393, 21.993], [8.173, 1.438, 18.308], [4.219, 2.948, 18.165], [8.245, 4.908, 20.398], [3.022, 1.274, 18.213], [5.402, 10.143, 22.418], [1.858, 8.35, 16.691], [10.648, 10.151, 22.41], [9.498, 1.401, 21.982], [8.242, 1.401, 20.396], [10.986, 9.977, 14.751], [7.109, 6.718, 18.609], [10.971, 1.404, 20.598], [5.715, 1.394, 20.596], [4.634, 8.197, 17.221], [9.636, 6.643, 18.415], [5.721, 4.897, 20.605], [4.251, 8.393, 21.993], [7.057, 3.273, 18.764], [5.985, 6.748, 16.679], [9.499, 4.9, 21.985], [11.064, 9.951, 16.65], [6.833, 10.146, 20.885], [3.557, 5.458, 13.135], [9.454, 2.917, 17.958], [11.028, 6.542, 14.746], [2.995, 1.405, 20.408], [5.719, 8.394, 20.602], [1.459, 1.348, 16.85], [8.208, 6.652, 22.364], [7.764, 9.957, 10.111], [1.589, 6.651, 20.893], [6.838, 6.647, 20.89], [4.254, 4.894, 21.998], [0.654, 3.31, 16.793], [6.706, 1.42, 16.891], [4.717, 5.342, 17.405], [4.928, 3.479, 15.205], [6.656, 4.592, 13.576], [8.506, 9.006, 14.049], [8.774, 3.253, 14.078], [1.085, 8.267, 14.067], [1.552, 5.954, 13.217], [2.835, 1.688, 14.392], [4.072, 0.652, 16.52], [10.129, 4.628, 14.609], [7.148, 4.907, 16.597], [4.563, 8.059, 12.618], [3.981, 5.18, 14.963], [9.838, 4.929, 16.592], [4.306, 10.191, 18.807], [7.09, 8.604, 16.6]]}, "run_times": ["melt and quench of 2 cells with the learned potential PET-MAD, 64 runs (158 atoms): 1,966 to 4,964 s each on 4 vCPUs (AMD EPYC, Intel Xeon).", "r²SCAN relaxation, 126 runs (158 atoms): 101 to 1,729 s each on 16 vCPUs (AMD EPYC, Intel Xeon).", "HSE06 single point, 4 runs (158 atoms): 410 to 620 s each on 16 vCPUs (AMD EPYC)."]}